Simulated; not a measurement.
{"formula": "Li3Pm2ErSe6", "space_group": "C2/m", "property": "relaxed structure and formation energy", "method": {"name": "r²SCAN", "program": "our DFT code", "known_error": "On compounds of trivalent lanthanides with 4f in the core in our tests, it missed measured volumes by 1.5% and five formation enthalpies by 0.1 eV per atom on average. Its competing phases and elements may have used any of our builds. Put on one zero, their energies agreed within 0.13 meV per atom in nine of ten, but about one magnetic run in fifty ended in another state."}, "notes": ["A learned potential took the relaxation's first steps, and DFT finished it. No distortion of lower symmetry was looked for, except any that an order of spins or orbitals brings, so the crystal may be unstable against one.", "The hull is built from a list of measured and predicted phases of these elements, in the same method. Most of those were relaxed by a learned potential and then loosely by DFT, which in a few left the potential's cell as it was.", "The density takes Pm's mass number as 145.", "A label such as Li1 counts that element's sites, in the structure's order.", "The formation energy is relative to bcc Li, double hcp Pm, hcp Er (taken without spin, though weak 5d moments would lower that metal by about 20 meV per atom in r²SCAN with 4f frozen) and trigonal Se.", "Our list of phases has no other structure of this formula, so none was compared.", "Pm and Er are calculated as trivalent, with their 4f electrons held in the core, so those moments and levels are left out. Their PAW files are pslibrary's, regenerated with an added f projector that was set by agreement with VASP.", "Holding 4f in the core leaves false steps in formation energy from one lanthanide to the next. The energy above the hull mostly cancels these steps. A frozen 4f shell overstates the lanthanides' contraction. In our r²SCAN tests against measured cells, insulators' volumes were typically 2% too large with Pr or Nd and 1 to 2% too small with Dy to Tm, against 0.5% too large with Y, La or Lu.", "Promethium has no stable isotope, so this crystal is radioactive.", "The gap in r²SCAN is typically 20 to 30% too narrow, by our tests."], "structure": {"cell": {"a": 7.138, "b": 12.37, "c": 6.927, "beta": 110}, "sites": [["Li", "2a", 0, 0, 0], ["Li", "4g", 0, 0.3378, 0], ["Pm", "4h", 0, 0.167, 0.5], ["Er", "2d", 0, 0.5, 0.5], ["Se", "4i", 0.2596, 0, 0.7527], ["Se", "8j", 0.2467, 0.338, 0.7546]], "relaxed_in": "r²SCAN", "before_relaxation": {"source": "a calculated one from the Alexandria database", "space_group": "C2/m", "cell": {"a": 7.157, "b": 12.399, "c": 6.935, "beta": 110.09}, "sites": [["Li", "2a", 0, 0, 0], ["Li", "4g", 0, 0.3362, 0], ["Pm", "4h", 0, 0.1669, 0.5], ["Er", "2d", 0, 0.5, 0.5], ["Se", "4i", 0.2598, 0, 0.7546], ["Se", "8j", 0.2478, 0.3376, 0.7565]]}}, "values": {"formation_energy_eV_per_atom": -1.938, "energy_above_hull_meV_per_atom": 3, "band_gap_eV": 1.85, "gap_is_direct": false, "least_direct_gap_eV": 2.35, "density_g_per_cm3": 5.5, "volume_Å3_per_atom": 23.95, "magnetic_order_without_4f_moments": "none", "dimensions_of_bonding": 3, "is_polar": false, "nearest_neighbours_Å": {"Li–Se": 2.81, "Er–Se": 2.84, "Pm–Se": 2.92}, "neighbours": {"Li1": "6 Se (4 at 2.84 and 2 at 2.92 Å) [LiSe₆ octahedron]", "Li2": "6 Se (2 at 2.81, 2 at 2.83 and 2 at 2.96 Å) [LiSe₆ octahedron, angles 86 to 93°]", "Pm": "6 Se (2 at 2.92 and 4 at 2.93 Å) [PmSe₆ octahedron]", "Er": "6 Se (2 at 2.84 and 4 at 2.85 Å) [ErSe₆ octahedron]", "Se1": "3 Li (2 at 2.81 and 1 at 2.92 Å), 1 Er at 2.84 Å and 2 Pm at 2.92 Å", "Se2": "3 Li (1 at 2.83, 1 at 2.84 and 1 at 2.96 Å), 1 Er at 2.85 Å and 2 Pm at 2.93 Å"}, "lowest_mixture_of_other_formulas": [{"formula": "LiPmSe2", "space_group": "R-3m", "share_of_atoms": 0.667, "formation_energy_eV_per_atom": -1.931, "structure_is_by_analogy": true}, {"formula": "LiErSe2", "space_group": "R-3m", "share_of_atoms": 0.333, "formation_energy_eV_per_atom": -1.961, "structure_is_from": "the Materials Project"}], "energy_above_that_mixture_meV_per_atom": 3}, "notes_on_the_results": {"notes": ["Through its 6 Se, each Li shares edges with 6 Li, 4 Pm and 2 Er, and corners with 4 Pm and 2 Er. Through its 6 Se, Pm shares edges with 6 Li, 3 Pm and 3 Er, and corners with 6 Li. Through its 6 Se, Er shares edges with 6 Li and 6 Pm, and corners with 6 Li.", "No moments survive from a start with parallel spins.", "The band gap is indirect, from Γ to the zone-boundary point k = (0, 1, 0). The least direct gap lies at the zone-boundary point k = (0.5, 0.5, −0.5). Here k is in the reciprocal axes of the conventional cell."]}, "run_times": {"relaxation_and_ground_state": ["The learned potential PET-OMat, first guess at the structure, which DFT may not use (12 atoms): 9 s on 4 vCPUs (AMD EPYC).", "Our DFT code, r²SCAN single point, 2 runs (12 atoms): 22 s (36 k-points, spin-polarised) and 25 s (135 k-points) on 4 vCPUs (Intel Xeon).", "Our DFT code, r²SCAN relaxation (12 atoms, 36 k-points, 6 steps): 24 s on 4 vCPUs (Intel Xeon).", "Our DFT code, r²SCAN single point with band energies (12 atoms, 36 k-points, bands at 65 k-points): 10 s on 16 vCPUs (Intel Xeon).", "Our DFT code, r²SCAN single point with band energies, 2 runs (12 atoms, 36 k-points): 14 s (bands at 15 k-points) and 15 s (bands at 32 k-points) on 4 vCPUs (Intel Xeon).", "Together these used 9.9 vCPU-minutes."]}}